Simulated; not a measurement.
{"formula": "Na2TlCdF8", "space_group": "Pmmm", "property": "relaxed structure and formation energy", "method": {"name": "r²SCAN", "program": "our DFT code", "known_error": "On oxides and halides in our tests, it missed measured formation enthalpies by 0.07 eV per atom and volumes by 1% on average. Its competing phases and elements may have used any of our builds. Put on one zero, their energies agreed within 0.13 meV per atom in nine of ten, but about one magnetic run in fifty ended in another state."}, "notes": ["A learned potential took the relaxation's first steps, and DFT finished it. No distortion of lower symmetry was looked for, except any that an order of spins or orbitals brings, so the crystal may be unstable against one.", "The values with spin–orbit coupling rest on a further run, with no atom moved and the spins started along c. All the others leave it out. In our tests on six compounds, our DFT code and VASP differed by 0.01 eV per atom on average in the coupling's effect on the formation energy.", "The hull is built from a list of measured and predicted phases of these elements, in the same method. Most of those were relaxed by a learned potential and then loosely by DFT, which in a few left the potential's cell as it was.", "Without spin–orbit coupling, which lowers free atoms of Tl, Pb, Bi and Po, the cohesive energy is too high.", "The states at the Fermi level are averaged over about 0.1 eV.", "A label such as F1 counts that element's sites, in the structure's order.", "The formation energy is relative to bcc Na, hcp Tl, hcp Cd and F₂ molecules.", "Our list of phases has no other structure of this formula, so none was compared.", "Without a U, r²SCAN can turn an insulating oxide or halide with moments into a metal.", "r²SCAN can give a metal moments that are too large, or that the real one lacks, and can choose the wrong order."], "caution": "Some of these results are doubtful; see the notes after them.", "values": {"formation_energy_eV_per_atom": -2.266, "energy_above_hull_meV_per_atom": 50, "cohesive_energy_eV_per_atom": 3.29, "band_gap_eV": 0.0, "states_at_fermi_level_per_eV_per_atom": 0.55, "unenhanced_sommerfeld_coefficient_mJ_per_K2_per_mol_of_atoms": 1.29, "density_g_per_cm3": 5.55, "volume_Å3_per_atom": 12.85, "magnetic_order": "ferromagnetic", "kind_of_order_is_decided_in_this_method": false, "net_moment_μB_per_formula_unit": 1.0, "formation_energy_with_spin_orbit_eV_per_atom": -2.254, "band_gap_with_spin_orbit_eV": 0.0, "states_at_fermi_level_with_spin_orbit_per_eV_per_atom": 0.54, "dimensions_of_bonding": 3, "is_polar": false, "nearest_neighbours_Å": {"Tl–F": 2.25, "Cd–F": 2.27, "Na–F": 2.37}, "neighbours": {"Na": "8 F at 2.37 Å [NaF₈ cube]", "Tl": "8 F (4 at 2.25 and 4 at 2.28 Å) [TlF₈ cube]", "Cd": "8 F (4 at 2.27 and 4 at 2.31 Å) [CdF₈ cube]", "F1": "2 Tl at 2.28 Å and 2 Na at 2.37 Å", "F2": "2 Cd at 2.27 Å and 2 Na at 2.37 Å", "F3": "1 Tl at 2.25 Å, 1 Cd at 2.31 Å and 2 Na at 2.37 Å"}, "shortest_distances_of_other_pairs_Å": {"Na–Na": 3.74, "Tl–Cd": 3.75, "Tl–Tl": 3.76, "Cd–Cd": 3.76, "Na–Cd": 3.81, "Na–Tl": 3.81}, "lowest_mixture_of_other_formulas": [{"formula": "Na2TlF5", "space_group": "Pnma", "share_of_atoms": 0.667, "formation_energy_eV_per_atom": -2.532, "structure_is_by_analogy": true}, {"formula": "CdF2", "space_group": "Fm-3m", "share_of_atoms": 0.25, "formation_energy_eV_per_atom": -2.495, "structure_is_from": "the Materials Project"}, {"formula": "F2", "space_group": "C2/c", "share_of_atoms": 0.083, "formation_energy_eV_per_atom": -0.048, "structure_is_from": "the Materials Project"}], "energy_above_that_mixture_meV_per_atom": 50}, "structure": {"cell": {"a": 3.756, "b": 5.473, "c": 7.498}, "sites": [["Na", "2q", 0, 0, 0.2507], ["Tl", "1f", 0.5, 0.5, 0], ["Cd", "1h", 0.5, 0.5, 0.5], ["F", "2m", 0, 0.2637, 0], ["F", "2n", 0, 0.2657, 0.5], ["F", "4v", 0.5, 0.2626, 0.2458]], "relaxed_in": "r²SCAN", "before_relaxation": {"source": "a calculated one from the Alexandria database", "space_group": "Pmmm", "cell": {"a": 3.844, "b": 5.59, "c": 7.648}, "sites": [["Na", "2q", 0, 0, 0.251], ["Tl", "1f", 0.5, 0.5, 0], ["Cd", "1h", 0.5, 0.5, 0.5], ["F", "2m", 0, 0.2647, 0], ["F", "2n", 0, 0.2635, 0.5], ["F", "4v", 0.5, 0.2628, 0.243]]}}, "notes_on_the_results": {"notes": ["Through its 8 F, Na shares edges with 4 Na, 4 Tl and 4 Cd. Through its 8 F, Tl shares edges with 8 Na, 2 Tl and 2 Cd. Through its 8 F, Cd shares edges with 8 Na, 2 Tl and 2 Cd.", "The magnetic order is undecided, since the lowest states are too close to rank with confidence.", "Its Fermi level lies about 0.2 eV below a gap of about 3.3 eV, with 1 hole between them for every 12 atoms."]}, "run_times": {"relaxation_and_ground_state": ["The learned potential PET-MAD, first guess at the structure, which DFT may not use (12 atoms): 10 s on 4 vCPUs (AMD EPYC).", "Our DFT code, r²SCAN single point, 8 runs (12 atoms): from 13 s (60 k-points, spin-polarised) to 34 s (200 k-points, spin-polarised, light settings) on 4 vCPUs (Intel Xeon), summing to 2.9 min.", "Our DFT code, r²SCAN single point, 18 runs (spin-polarised): from 6 s (24 atoms, 90 k-points, light settings) to 32 s (24 atoms, 336 k-points) on 16 vCPUs, summing to 4.7 min.", "Our DFT code, r²SCAN relaxation, 3 runs (spin-polarised, 5 steps): from 22 s (12 atoms, 240 k-points) to 49 s (24 atoms, 336 k-points) on 16 vCPUs (Intel Xeon), summing to 2.0 min.", "Our DFT code, r²SCAN single point with band energies, 2 runs (12 atoms, 672 k-points, spin-polarised): 19 s (bands at 270 k-points) and 33 s (bands at 8 k-points) on 16 vCPUs (Intel Xeon).", "Our DFT code, r²SCAN single point with density of states (12 atoms, 128 k-points, 1,024-point k-mesh for the density of states, spin-polarised): 17 s on 16 vCPUs (Intel Xeon).", "Our DFT code, r²SCAN+SOC single point with density of states (12 atoms, 128 k-points, 1,024-point k-mesh for the density of states): 21 s on 16 vCPUs (AMD EPYC).", "Together these used 2.4 vCPU-hours."]}}